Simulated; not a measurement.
{"property": "adsorption energy", "adsorbate": "C4F6", "adsorbate_name": "hexafluorobutadiene", "adsorbate_formula": "C4F6", "surface": "θ-TaN(0001), with a full layer of NH in the places of the next N", "series": ["Adsorption of the fluorocarbons on θ-TaN(0001), with a full layer of NH in the places of the next N, changing the carbon frame", "Adsorption of C4F6 on NHx-ended nitrides, changing the nitride"], "definition": "The energy of the slab with one adsorbate, less those of the relaxed clean slab and the free adsorbate, so that a negative one means binding. It has no zero-point, thermal or spin–orbit term.", "method": "Plane-wave PAW DFT, with a dipole correction and Gaussian smearing of 0.2 eV, extrapolated to none. r²SCAN+rVV10 relaxed the slabs at a cutoff of 570 eV with a shifted 2×2 mesh, and their energies are single points with a shifted 3×3 mesh. rev-vdW-DF2 and vdW-DF2 each relaxed the lowest structure and its references again, with no search of its own (so a looser form may be lower in it) and with the slab scaled to its own lattice, at 510 eV (570 for vdW-DF2). The free adsorbate is in a box, at Γ with 0.01 eV of smearing, relaxed from a conformer that the learned potential OrbMol chose. The DFT code's cutoffs are the middle of a smooth edge, and its single points have its search for lower electronic states. The slab's runs have no spin.", "slab": "The slab was cut from the bulk crystal, with 7 atomic layers, and Ta outermost on both sides. The lowest 3 are held at the bulk's places. Its cell has 48 Ta, 48 N and 12 H, and one adsorbate on one side, which is 1.12 per nm².", "search": "The learned potential PET-MAD with D3 and another learned potential proposed poses from 240 starts and 64 further moves. DFT took a few steps in 10 trials, and went on to relax 4. The search was for the whole molecule, and didn't look for its reactions, whose products may lie much lower. Starts were put in contact, so a barrier may lie between the gas and a structure here.", "known_errors": "This sort of face wasn't checked against measurements. On others r²SCAN+rVV10 mostly bound small adsorbates too strongly, with mean errors of 23% for atoms, radicals and CO on bare metals, 31% for other molecules there and 41% on bare conducting compounds. Against the RPA on its own structures, on Cu, Ru, Mo and TiN, r²SCAN+rVV10 bound molecules more strongly by 0.42 eV on average (44%, in 38 cases), and atoms and radicals by 0.45 eV (12%, in 17). rev-vdW-DF2 did so by 21% and 13%. In 70 random cases, two searches that were at least as thorough as this one differed by over 0.05 eV in five (by up to 1.2 eV, or about 50%), and in a sixth only one of them found a minimum with the molecule whole. So a lower structure is missed in a few per cent or more. In 25 cases, 1.3 to 2 times the area moved the energy by 0.02 eV on average (1%), and 0.19 at most. On ten metallic faces two more held layers moved CO's and O's energies by 0.06 eV on average (2%), and by 0.13 at most.", "notes": ["θ-TaN has the structure of WC, and isn't the usual hexagonal phase, ε. Barrier films are mostly cubic or amorphous. The full, ordered layer is an idealised ending."], "adsorption_energy_eV": {"r²SCAN+rVV10": -0.51, "rev-vdW-DF2": -0.35, "vdW-DF2": -0.41}, "agreement": "The 3 functionals agree on the sign. They span 0.16 eV, or 31% of r²SCAN+rVV10's value.", "log10_of_the_desorption_rate_per_s": {"about": "Only an estimate, which takes the binding energy for the barrier. Its prefactor of 1e16 per second is assumed, and could be off by two or three powers of ten. Each 0.1 eV of error in the energy is about another, and r²SCAN+rVV10 mostly binds too strongly, so the true rate is probably higher, and may lie outside the range. A reaction may come first.", "150 °C": {"r²SCAN+rVV10": 10, "range_over_the_functionals": [10, 12]}, "300 °C": {"r²SCAN+rVV10": 12, "range_over_the_functionals": [12, 13]}}, "in_r²SCAN+rVV10": {"geometry": {"about": "A bond here is a distance within 0.4 Å of the sum of two covalent radii, or 0.3 Å with H.", "binding": "No atom of it is within bonding distance of the surface, and it has no ordinary hydrogen bond.", "pair_that_comes_nearest_to_a_bond_ang": {"adsorbate C to surface H": 2.62}, "height_of_its_lowest_F_over_the_outermost_N_ang": 3.14, "largest_move_in_the_slab_but_for_H_ang": {"N": 0.01}, "shortest_distance_to_its_periodic_images_ang": 5.14}, "parts_of_the_energy_eV": {"straining_the_slab": 0.02, "straining_the_adsorbate": 0.06, "between_its_periodic_images_without_the_slab": 0.0, "joining_the_two_in_those_shapes": -0.59}, "rVV10's_term_within_the_whole_eV": -0.43, "bader_charges_e": {"net_on_the_adsorbate's_atoms": -0.04}, "dipole_of_the_free_adsorbate_debye": 1.0, "work_function_clean_and_covered_eV": [2.97, 2.98], "other_relaxed_structures": [{"binding": "No atom of it is within bonding distance of the surface, and it has no ordinary hydrogen bond.", "energy_from_the_same_zero_eV": -0.46}], "structure": {"about": "In Å, from the slab's nearest atom, with z along the outward normal.", "cell_ang": [[10.15, 0.0, 0.0], [-5.075, 8.79, 0.0], [0.0, 0.0, 32.0]], "adsorbate": ["F 1.61 -5.19 2.14", "C 0.98 -4.04 2.15", "F -0.32 -4.20 2.17", "C 1.62 -2.87 2.16", "F 2.97 -2.91 2.14", "C 1.03 -1.56 2.16", "F -0.31 -1.52 2.14", "C 1.67 -0.38 2.15", "F 1.04 0.77 2.13", "F 2.98 -0.23 2.15"], "nearest_atoms_of_the_slab": ["H 0.00 0.00 0.00", "H 2.67 -4.44 0.00", "H 2.68 -1.51 0.00", "H 0.00 -2.93 -0.01", "H 0.06 -5.92 0.01", "H 2.63 1.48 0.01", "H -2.46 -1.48 0.00", "H 5.14 -2.95 0.00", "H -2.47 -4.41 0.01", "H 5.15 -0.03 0.00", "H 0.07 2.91 0.00", "H 2.61 -7.35 0.01", "N 0.06 -0.03 -1.01", "N 2.61 -4.42 -1.01", "N 2.61 -1.49 -1.01", "N 0.06 -2.96 -1.01", "N 2.61 1.44 -1.00", "N 0.07 -5.89 -1.01", "N -2.47 -1.49 -1.01", "N 5.14 -2.96 -1.01", "N 5.14 -0.03 -1.01", "N -2.47 -4.42 -1.01"]}}, "as_the_other_functionals_relaxed_it": {"rev-vdW-DF2": {"lattice_longer_by_percent": 0.3, "distance_from_its_C_to_H_ang": 2.66}, "vdW-DF2": {"lattice_longer_by_percent": 2.7, "distance_from_its_C_to_H_ang": 2.69}}, "orbital_levels_from_the_vacuum_eV": {"about": "An empty level within 1.2 eV of the vacuum is left out.", "r²SCAN+rVV10": {"free_adsorbate": {"highest_filled": -6.39, "lowest_empty": -1.8}}}, "runs_below": "They are those on the slab with its adsorbate, and any that ran out of memory. The references' had like inputs, and are left out with their warnings. The first steps were stopped after six on purpose, which the DFT code can call a failure.", "run_times": ["relaxations with a learned potential, and not DFT (118 atoms): 35 s on one shared H100.", "search for poses with the learned potential PET-MAD-S 1.6.0 and D3 (118 atoms): 1,314 s on 16 vCPUs (AMD EPYC).", "r²SCAN+rVV10 first steps from several poses in the DFT code, 3 runs (118 atoms): 700 to 1,230 s each on 8 vCPUs (AMD EPYC).", "r²SCAN+rVV10 relaxation, 3 runs (118 atoms): 117 to 1,748 s each on 8 vCPUs (AMD EPYC, Intel Xeon).", "run in the DFT code that needed more memory, 2 runs: 1,142 to 1,282 s each on 8 vCPUs (AMD EPYC).", "r²SCAN+rVV10 single point (118 atoms): 493 s on 16 vCPUs (AMD EPYC).", "r²SCAN+rVV10 single point (118 atoms): 2,196 s on 8 vCPUs (Intel Xeon).", "rev-vdW-DF2 relaxation (118 atoms): 680 s on 8 vCPUs (AMD EPYC).", "rev-vdW-DF2 single point (118 atoms): 553 s on 8 vCPUs (Intel Xeon).", "vdW-DF2 relaxation (118 atoms): 1,172 s on 8 vCPUs (Intel Xeon).", "vdW-DF2 single point (118 atoms): 279 s on 8 vCPUs (AMD EPYC)."]}